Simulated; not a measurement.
{"formula": "C5H8N2", "space_group": "P2_1/c", "property": "effective masses", "method": {"name": "r²SCAN+rVV10 without spin–orbit coupling or phonons, as the bare bands' conductivity masses, averaged over each edge's carriers at 300 K", "program": "The DFT code and BoltzTraP2 26.3.1"}, "notes": ["A carrier's mass is the harmonic mean over directions.", "The distance to the next band is the least at one k-point, among the states within 0.1 eV of the edge.", "Coordinates of k are in the reciprocal axes of the conventional cell.", "The remaining notes are on the crystal's structure and ground state.", "In a crystal of molecules, the gap in r²SCAN+rVV10 was typically 35 to 45% narrower than by G₀W₀ in our tests."], "structure": {"cell": {"a": 8.054, "b": 7.15, "c": 11.16, "beta": 127.04}, "sites": [["C", "4e", 0.1232, 0.1676, 0.1893], ["C", "4e", 0.1637, 0.2224, 0.0915], ["C", "4e", 0.2479, 0.0535, 0.7554], ["C", "4e", 0.3081, 0.519, 0.0642], ["C", "4e", 0.3245, 0.6295, 0.3327], ["H", "4e", 0.0586, 0.0372, 0.1928], ["H", "4e", 0.1453, 0.158, -0.0034], ["H", "4e", 0.2032, 0.6384, 0.0107], ["H", "4e", 0.223, 0.7441, 0.2603], ["H", "4e", 0.3018, 0.0633, 0.4796], ["H", "4e", 0.3289, 0.6275, 0.4321], ["H", "4e", 0.4811, 0.6589, 0.3679], ["H", "4e", 0.4668, 0.5688, 0.1476], ["N", "4e", 0.1757, 0.1922, 0.7908], ["N", "4e", 0.2437, 0.0996, 0.6353]], "relaxed_in": "r²SCAN+rVV10", "starting_structure": "a measured one from the Crystallography Open Database"}, "values": {"electron_mass_mₑ": 3.9, "electron_masses_by_direction_mₑ": {"at 2° from a": 1.8, "along b": 7.5, "at 2° from the normal to the ab plane": 15}, "electron_density_of_states_mass_mₑ": 9.3, "effective_density_of_conduction_states_at_300_K_per_cm3": 7.1e+20, "conduction_bottom_at": "zone-boundary point k = (0, 0.5, 0.5)", "distance_to_the_next_conduction_band_eV": 0.0, "hole_mass_mₑ": 5.7, "hole_masses_by_direction_mₑ": {"along b": 3.5, "at 18° from the normal to the bc plane": 5.3, "at 18° from c": 20}, "hole_density_of_states_mass_mₑ": 7.3, "effective_density_of_valence_states_at_300_K_per_cm3": 4.9e+20, "valence_top_at": "zone-boundary point k = (0.5, 0, 0)", "distance_to_the_next_valence_band_eV": 0.0}, "ground_state": {"method": "r²SCAN+rVV10", "program": "dft", "energy_above_hull_meV_per_atom": 145, "magnetic_order": "none"}, "notes_on_the_results": {"notes": ["Two bands meet at the conduction bottom, to within 5 meV.", "The remaining notes are on the crystal's structure and ground state.", "Its volume ends 6% smaller than in the measured structure from which it began. The calculation leaves out thermal and zero-point expansion."], "on_the_method": {"known_error": "We have no test on crystals of molecules or on bands as narrow as its electrons' and holes', whose masses depend strongly on the functional, and whose real carriers often hop as small polarons."}}, "run_times": {"this_property": ["r²SCAN+rVV10 single point with band energies, 6 runs (60 atoms, 24 k-points): from 6 s (bands at 2 k-points) to 41 s (bands at 320 k-points) on 16 vCPUs (AMD EPYC), summing to 2.6 min.", "BoltzTraP2, band interpolation and Boltzmann transport (60 atoms, 8 bands, 536 irreducible k-points): 5 s on 4 vCPUs (AMD EPYC).", "Together these used 42 vCPU-minutes."]}}